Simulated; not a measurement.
{"conductor": "Ru (hcp)", "boundary": "(30-31)[1-210] symmetric tilt boundary", "disorientation_deg": 21, "series": ["The resistance of grain boundaries in Ru (hcp): symmetric tilt about [1-210]", "The resistance of grain boundaries in Ru (hcp): twins by 180° about the boundary's normal", "The resistance of the (30-31)[1-210] symmetric tilt boundary in hcp conductors"], "method": "Landauer transmission at zero bias between two semi-infinite perfect crystals, from plane-wave PAW DFT in our DFT code, in r²SCAN, PBEsol and LAK (the meta-GGA of Lebeda, Aschebrock and Kümmel), all on one structure. The junction's potential comes from a slab of 140 atoms, with about 15 Å or more of each crystal, k-points that span 38 Å or more, a Gaussian smearing of 0.1 eV and no search for lower electronic states. The program then solved that slab again with Fermi–Dirac occupations at 300 K, on k-points that it chose for an error of 1% in the resistance (351 inequivalent ones in r²SCAN, where the table of runs counts the first run's). Each crystal's potential comes from a bulk run of its own. The plane waves fade out smoothly around 450 eV in r²SCAN, 360 eV in PBEsol and 570 eV in LAK. The conductance per area, G, is averaged over the electrons' energies at 300 K, with the atoms at rest, and is summed over 479 inequivalent k-points in r²SCAN, which the program refined. With G₁ and G₂ the perfect crystals' ballistic conductances, the specific resistance is 1/G − (1/G₁ + 1/G₂)/2, a formula that takes the arriving electrons' directions to be randomised. 1 fΩ m² is 10⁻¹⁵ Ω m².", "structure_found_by": "The clean boundary is flat, ordered and at 0 K. 1,607 trials on interatomic potentials, ranked by the learned potential PET-MAD, proposed its forms. r²SCAN relaxed the best in a periodic bicrystal, whose boundaries are about 12 Å apart, and this is the lowest that ended soundly, or the simplest that ties with it. It was then set between two perfect crystals at r²SCAN's lattice, which were held at the offset of that bicrystal's grains, and r²SCAN relaxed the 24 Å between them again, in a slab with about 7 Å or more of each.", "tests": "On 15 ordered grain boundaries in 11 conductors, 25 Å of each crystal in the slab changed the resistance by at most 0.5%. Relaxing a region about 10 Å thicker around each of those boundaries changed its resistance by at most 2%. As a second code, SIESTA with TBtrans repeated 200 of our smaller ordered boundaries in PBEsol, on the same structures and by the same formula. Of those, 95 had a guest, and 183 were drawn at random. It gave no result on 2 more. Our DFT code's whole resistance differed from SIESTA's by a median 1.3%, and by at most 20%.", "lab_check": "This method missed its lab check. As a share of what measured polycrystals show for each boundary crossed, which is itself uncertain by up to twofold, the median resistance of clean coincidence boundaries was about 90% in Al, 20% in Cu and 20% in Ni. Against less certain measurements it was about 50% in Au and 80% in Mo. Aluminium's coherent twin resisted 9 times as much as in its one measurement, in each of two programs. Earlier studies by this method missed too, as real boundaries in bulk metals resisted more than the calculated ones.", "doubts": ["Some of these results are doubtful; see the notes after them."], "results": {"r²SCAN": {"specific_resistance_fOhm_m2": 0.698, "conductance_per_fOhm_m2": 0.7238, "perfect_crystal's_ballistic_conductance_per_fOhm_m2": 1.46, "percent_of_channels_reflected": 50.5, "program's_estimate_of_the_k_sum's_error_in_the_conductance_percent": 0.8}, "PBEsol": {"specific_resistance_fOhm_m2": 0.704, "conductance_per_fOhm_m2": 0.7178, "perfect_crystal's_ballistic_conductance_per_fOhm_m2": 1.45, "percent_of_channels_reflected": 50.6, "program's_estimate_of_the_k_sum's_error_in_the_conductance_percent": 0.8}, "LAK": {"specific_resistance_fOhm_m2": 0.699, "conductance_per_fOhm_m2": 0.724, "perfect_crystal's_ballistic_conductance_per_fOhm_m2": 1.47, "percent_of_channels_reflected": 50.6, "program's_estimate_of_the_k_sum's_error_in_the_conductance_percent": 0.8}}, "range_across_methods_as_percent_of_their_mean": 1.0, "resistivity_that_one_such_boundary_across_a_line_every_10_nm_would_add_uOhm_cm": {"r²SCAN": 6.98, "PBEsol": 7.04, "LAK": 6.99}, "copper_calculated_likewise": {"boundary": "Σ5 (210)[001] symmetric tilt boundary", "specific_resistance_fOhm_m2": {"r²SCAN": 0.142, "PBEsol": 0.14, "LAK": 0.146}, "this_boundary's_over_that": {"r²SCAN": 4.9, "PBEsol": 5.0, "LAK": 4.8}}, "the_boundary": {"about": "In r²SCAN, for the clean boundary in the periodic bicrystal. A bond joins atoms within 3.24 Å. An atom is disturbed if its neighbours lie, as a root mean square, over a tenth of the shortest bond from their places in either grain. The grains are distorted even in their middles, so the bicrystal's two boundaries interact. ", "lattice_constants_A": [2.704, 2.704, 4.262], "energy_J_m2": 1.729, "excess_volume_A3_per_A2": 0.17, "repeat's_area_A2": 35.2, "the_boundary's_plane_is": "no mirror or glide plane", "disturbed_atoms_per_nm2": 31.3, "net_bonds_missing_per_nm2": 14.2, "shortest_distances_A": {"bicrystal": {"Ru–Ru": 2.36}, "bulk": {"Ru–Ru": 2.64}}}, "its_electrons": {"method": "r²SCAN", "percent_reflected_at_0.15_eV_below_the_Fermi_level_at_it_and_0.15_eV_above": [51, 50, 49], "least_and_most_Bader_charge_e": {"between_the_crystals": {"Ru": [-0.04, 0.04]}, "in_the_lower_crystal": {"Ru": 0.0}}}, "structure": {"repeat_in_the_plane_A": [[2.7041, 0.0, 0.0], [-1.352, 12.9997, 0.0]], "lower_crystal": {"fills_the_heights_below_A": -0.379, "vectors_A": [[-2.7041, 0.0, 0.0], [-1.3521, -12.9997, 0.0], [0.0, -4.1926, 0.7678]], "atoms_A": [["Ru", -0.676, 7.975, 5.955], ["Ru", 0.676, 6.02, 7.107]]}, "atoms_between_A": [["Ru", 0.676, 2.514, -0.183], ["Ru", 2.028, 4.753, 0.191], ["Ru", -0.676, 11.322, 0.587], ["Ru", 2.028, 0.555, 0.961], ["Ru", -0.676, 7.131, 1.344], ["Ru", 0.676, 9.369, 1.737], ["Ru", 2.028, 2.932, 2.099], ["Ru", 0.676, 5.175, 2.487], ["Ru", 0.676, 11.742, 2.888], ["Ru", 0.676, 0.974, 3.262], ["Ru", 0.676, 7.558, 3.651], ["Ru", -0.676, 9.795, 4.052], ["Ru", 0.676, 3.355, 4.396], ["Ru", 2.028, 5.598, 4.781], ["Ru", -0.676, 12.162, 5.2], ["Ru", 2.028, 1.385, 5.548], ["Ru", -0.676, 7.987, 5.954], ["Ru", 0.676, 10.219, 6.372], ["Ru", 2.028, 3.776, 6.668], ["Ru", 0.676, 6.025, 7.063], ["Ru", 0.676, 12.57, 7.551], ["Ru", 0.676, 1.812, 7.833], ["Ru", 0.676, 8.416, 8.292], ["Ru", -0.676, 10.637, 8.702], ["Ru", 0.676, 4.224, 8.962], ["Ru", 2.028, 6.429, 9.359], ["Ru", -0.676, 12.964, 9.871], ["Ru", 2.028, 2.25, 9.994], ["Ru", -0.676, 8.847, 10.598], ["Ru", 0.676, 10.993, 11.092], ["Ru", 2.028, 4.544, 11.241], ["Ru", 0.676, 6.888, 11.556], ["Ru", 2.028, 1.758, 12.287], ["Ru", -0.676, 12.596, 12.635], ["Ru", 2.028, 5.807, 13.379], ["Ru", -0.676, 10.05, 13.461], ["Ru", 0.676, 3.598, 13.497], ["Ru", 0.676, 7.885, 14.17], ["Ru", 0.676, 1.262, 14.645], ["Ru", 0.676, 11.949, 14.798], ["Ru", 0.676, 5.431, 15.52], ["Ru", 2.028, 3.182, 15.797], ["Ru", 0.676, 9.683, 16.025], ["Ru", -0.676, 7.454, 16.468], ["Ru", 2.028, 0.812, 16.873], ["Ru", -0.676, 11.588, 17.217], ["Ru", 2.028, 5.014, 17.73], ["Ru", 0.676, 2.768, 18.072], ["Ru", -0.676, 9.232, 18.361], ["Ru", 0.676, 7.001, 18.807], ["Ru", 0.676, 0.402, 19.191], ["Ru", 0.676, 11.174, 19.537], ["Ru", 0.676, 4.598, 19.987], ["Ru", 2.028, 2.355, 20.36], ["Ru", 0.676, 8.806, 20.698], ["Ru", -0.676, 6.567, 21.107], ["Ru", 2.028, -0.018, 21.484], ["Ru", -0.676, 10.75, 21.861], ["Ru", 2.028, 4.18, 22.27], ["Ru", 0.676, 1.939, 22.643], ["Ru", -0.676, 8.378, 23.013], ["Ru", 0.676, 6.141, 23.399]], "upper_crystal": {"fills_the_heights_above_A": 23.596, "vectors_A": [[2.7041, 0.0, 0.0], [1.3521, 12.9997, 0.0], [0.0, 4.1926, 0.7678]], "atoms_A": [["Ru", 2.028, 5.024, 17.646], ["Ru", 0.676, 6.98, 18.797]]}}, "notes_on_the_results": {"doubts": ["Few or none of the search's random starts led straight to this form, so a lower one may well exist.", "In the transmission's longer slab r²SCAN leaves a force of 0.18 eV/Å on a relaxed atom."]}, "run_times": ["r²SCAN relaxation between two leads, in our DFT code (98 atoms): 14 s on one H200.", "r²SCAN transmission in our DFT code (140 atoms): 1,951 s on one H200.", "PBEsol transmission in our DFT code (140 atoms): 600 s on one H200.", "LAK transmission in our DFT code (140 atoms): 3,928 s on one H200."]}